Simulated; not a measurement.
{"formula": "MoPt6Ga", "space_group": "P4/mmm", "property": "orbital make-up of the electronic states", "method": {"name": "r²SCAN, with Löwdin's projections of the states", "program": "our DFT code", "known_error": "In our tests on 61 crystals, our DFT code and VASP agreed within 0.05 eV on a centre and 1 point on a share nine times in ten, but another choice of orbitals often changes a share by 10 to 60% of itself, and typically moves a centre by 0.1 eV, or by 0.3 for an early metal's d and 0.7 for a metal's p."}, "notes": ["Our DFT code projects the states on free atoms' orbitals, made orthogonal by Löwdin's method, and our own script averages over energy, so counts and shares are approximate.", "A shell's centre is the mean energy of the middle 80% of its filled states, over all its element's atoms, and its marks are the means around their 10% and 90% points. Its count includes its share of the bonds, so a formally empty shell has one too.", "Energies are from the Fermi level, and states are counted down to −12 eV, or −17 for Mo 4d, Ga 4s and Ga 4p. A shell may have gaps between its marks, so its centre is a mean and needn't be a level. Weight in a distant band can pull a mark far out, and the centre too.", "Densities of states are of both spins, and are converged to about 5%, except beside narrow peaks and in dips. Those at the Fermi level are averaged over about 0.1 eV, so beside a steep edge they take in its tail.", "The rest of the states lies in shells that aren't named, such as most elements' outer s, or in no orbital, as between the atoms. Most metals' empty p shells aren't projected on, so their neighbours' counts and shares take in part of that weight.", "These states are calculated without spin–orbit coupling, which would split Pt 5d.", "The remaining notes are on the crystal's structure and ground state.", "r²SCAN can give a metal moments that are too large, or that the real one lacks, and can choose the wrong order."], "structure": {"cell": {"a": 3.925, "c": 7.869}, "sites": [["Mo", "1a", 0, 0, 0], ["Pt", "1c", 0.5, 0.5, 0], ["Pt", "1d", 0.5, 0.5, 0.5], ["Pt", "4i", 0, 0.5, 0.2465], ["Ga", "1b", 0, 0, 0.5]], "relaxed_in": "r²SCAN", "starting_structure": "a calculated one from the Alexandria database"}, "values": {"filled_shells": {"Mo 4d": {"electrons_per_atom": 5.0, "centre_eV": -3.66, "lower_mark_eV": -6.8, "upper_mark_eV": -0.6}, "Pt 5d": {"electrons_per_atom": 8.9, "centre_eV": -3.93, "lower_mark_eV": -6.5, "upper_mark_eV": -1.3}, "Ga 4s": {"electrons_per_atom": 1.3, "centre_eV": -7.44, "lower_mark_eV": -10.1, "upper_mark_eV": -1.8}, "Ga 4p": {"electrons_per_atom": 2.2, "centre_eV": -5.13, "lower_mark_eV": -8.1, "upper_mark_eV": -1.7}}, "states_at_the_fermi_level_per_eV_per_atom": 0.53, "mean_states_per_eV_per_atom_in_ranges_from_the_fermi_level": {"−1.5 to 0 eV": 0.62, "−0.3 to 0 eV": 0.56, "0 to 0.3 eV": 0.59, "0 to 1.5 eV": 0.74}, "shares_at_the_fermi_level_percent": {"Pt 5d": 67, "Mo 4d": 25, "Ga 4p": 5, "the rest": 3}, "states_at_the_fermi_level_per_eV_per_atom_of_its_element": {"Mo 4d": 1.03, "Pt 5d": 0.47, "Ga 4s": 0.009, "Ga 4p": 0.2}}, "ground_state": {"method": "r²SCAN", "program": "our DFT code", "energy_above_hull_meV_per_atom": 49, "magnetic_order": "ferromagnetic"}, "notes_on_the_results": {"notes": ["Within 1.5 eV of the Fermi level the density of states, per eV and atom and averaged over about 0.1 eV, is highest (1.00) at +0.80 eV. It stays above half of that from −0.93 to +1.43 eV. Within 1.5 eV of the Fermi level it is lowest (0.39) at the upper end of that range."]}, "run_times": {"this_property": ["Our DFT code, r²SCAN single point with density of states, 2 runs (8 atoms, 2,601-point k-mesh for the density of states, spin-polarised): 32 s (405 k-points) and 59 s (1,372 k-points) on 16 vCPUs (AMD EPYC)."]}}